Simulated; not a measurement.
{"material": "amorphous Ta₀.₇Ti₀.₃O₂.₃₅ on monolayer MoS₂", "family": "amorphous insulators on monolayer channels", "design": {"channel": "MoS2", "host": "Ta", "guest": "Ti", "share": 0.3, "nitrogen": 0}, "what": "one periodic stack of amorphous Ta₀.₇Ti₀.₃O₂.₃₅ and monolayer MoS₂, with two interfaces", "formula": "Mo12Ta24Ti10H8O84S24", "method": "A stack is periodic, with one perfect trigonal prismatic sheet of 12 formula units between the two faces of a film of the insulator. The film was melted and quenched alone by the learned potential PET-MAD, with every mass set to 25 u, and four hydrogens on each face, which extra anions balance (two H₂O in an oxide). Restraints kept it within 21 Å, the anions apart, and each hydrogen on an anion near its face. That potential, with D3's dispersion, laid the sheet on the film and set the stack's height. Then r²SCAN+rVV10 relaxed its atoms for up to about eight steps at Γ, and r²SCAN at one other k-point lined up the sheet and the film's middle by the potentials at their atoms. The insulator's edges are medians over 6 cells of the glass alone, which PET-MAD quenched and r²SCAN relaxed. They are from PBE0 with 1/ε∞ of exact exchange, in one snapshot of PET-MAD's zero-point and 300 K vibrations. The sheet is cut from the 2H crystal, as r²SCAN+rVV10 relaxes that. Its edges are the free sheet's in HSE06, each moved as spin–orbit coupling moves r²SCAN's. The code is our DFT code, but for the crystal, the spin–orbit shifts and the glass's ε∞, which are VASP's.", "check_against_measurements": {"summary": "This method failed its check, against 20 barriers for holes by photoemission on MoS₂ and WS₂ of one or more layers. A change of insulator was 1.31 eV off (root mean square), where 0.5 was allowed and predicting no change gives 1.28. The values were 1.0 eV off, and the worst, one each of TiO₂ and ZnO, 2.5 eV. Three changes of channel on silica were 0.95 eV off, against 0.57. Six conduction edges by internal photoemission were from 0.4 eV too low to 1.4 eV too high. These figures are from before hydrogen was tethered to the anions in the melt. The channel's gap, which the barrier for electrons subtracts, is unchecked, as are the density, the permittivity and the bonds.", "properties": {}}, "caveats": ["The barriers rest on the dipoles of the film's faces, which the potential and the assumed amount of hydrogen set, and the standard errors leave that out. The potential feels no long-range field, and nothing keeps a film unpolarised. So a stack's barriers are for the film's middle, between faces whose own can differ by 2 eV. An insulator that is grown on a sheet may meet it quite differently, and its screening of the sheet's gap isn't included.", "A stack has a gap if r²SCAN gives it over 0.3 eV at its one k-point. The others are averaged in, and the mean is unsound if they are the majority.", "By our own rule, a cell is partly crystallised if its cations' strongest Bragg peak is over half a perfect crystal's. Glassy ones have 0.15 to 0.4 of it, and some lie between.", "The hybrid's gaps of these glasses can miss those of real films by about 2 eV either way. Silica's is 9.9 eV against a measured 8.9 (Afanas'ev and Stesmans, 2000).", "The quick quench leaves defects in some films, such as molecules of water, or silicon with under four anions."], "this_stack": {"electron_barrier_ev": 0.912, "hole_barrier_ev": 2.207, "r2scan_gap_at_one_k_point_ev": 1.894}, "mean_of_all_stacks": {"electron_barrier_ev": 0.908, "hole_barrier_ev": 2.202, "percent_with_a_gap": 100.0}, "partly_crystallised": false, "strongest_bragg_peak_of_the_cations": 0.259, "closest_pair_across_without_hydrogen": {"atoms": "S–O", "angstrom": 2.82}, "hydrogens_on_no_anion": 0, "quench_ps": 13.8, "structure_from_learned_potential": {"lattice_angstrom": [[11.0, 0.0, 0.0], [-5.5, 9.526, 0.0], [0.0, 0.0, 25.076]], "sites_fractional": [["Mo", 0.1527, 0.643, 0.0593], ["S", 0.8205, 0.3108, 0.9966], ["S", 0.8205, 0.3103, 0.1209], ["Mo", 0.3194, 0.977, 0.0586], ["S", 0.9865, 0.6418, 0.9972], ["S", 0.9865, 0.6443, 0.1211], ["Mo", 0.1526, 0.1437, 0.0586], ["S", 0.8193, 0.8098, 0.9966], ["S", 0.8201, 0.8124, 0.1194], ["Mo", 0.3197, 0.4772, 0.0594], ["S", 0.9878, 0.1455, 0.9964], ["S", 0.9867, 0.144, 0.1204], ["Mo", 0.4874, 0.8108, 0.059], ["S", 0.1532, 0.4776, 0.9975], ["S", 0.1524, 0.477, 0.1213], ["Mo", 0.4863, 0.3105, 0.0595], ["S", 0.1527, 0.9773, 0.996], ["S", 0.153, 0.9776, 0.1204], ["Mo", 0.6531, 0.6436, 0.0592], ["S", 0.3202, 0.3108, 0.9975], ["S", 0.3188, 0.3097, 0.1213], ["Mo", 0.8207, 0.9786, 0.058], ["S", 0.4876, 0.6441, 0.9978], ["S", 0.4872, 0.6447, 0.1214], ["Mo", 0.654, 0.1438, 0.0585], ["S", 0.3195, 0.8095, 0.997], ["S", 0.32, 0.8111, 0.1208], ["Mo", 0.8198, 0.4767, 0.0592], ["S", 0.486, 0.1443, 0.9975], ["S", 0.4873, 0.1432, 0.1205], ["Mo", 0.9867, 0.8101, 0.0583], ["S", 0.6526, 0.477, 0.9974], ["S", 0.6536, 0.4777, 0.1214], ["Mo", 0.9868, 0.3104, 0.0588], ["S", 0.6529, 0.9769, 0.9963], ["S", 0.6548, 0.9783, 0.1205], ["O", 0.4093, 0.1714, 0.2347], ["O", 0.2698, 0.6015, 0.5238], ["O", 0.6529, 0.3824, 0.7001], ["Ta", 0.4862, 0.36, 0.652], ["O", 0.3244, 0.4895, 0.9027], ["Ta", 0.0686, 0.8027, 0.633], ["Ta", 0.6792, 0.1047, 0.4056], ["O", 0.6941, 0.8828, 0.6147], ["O", 0.5712, 0.4647, 0.5929], ["Ta", 0.8944, 0.2847, 0.6459], ["O", 0.5443, 0.3016, 0.3274], ["O", 0.5408, 0.5821, 0.5079], ["O", 0.8834, 0.975, 0.7501], ["Ti", 0.6903, 0.8014, 0.3652], ["O", 0.2213, 0.4898, 0.7342], ["Ti", 0.205, 0.5757, 0.5951], ["O", 0.0007, 0.7493, 0.8803], ["O", 0.3533, 0.7781, 0.7762], ["O", 0.7005, 0.2928, 0.2425], ["O", 0.8526, 0.736, 0.469], ["Ta", 0.7599, 0.5574, 0.4279], ["O", 0.3794, 0.9921, 0.5029], ["O", 0.5955, 0.181, 0.7842], ["Ti", 0.5335, 0.3932, 0.5201], ["O", 0.3555, 0.0519, 0.752], ["O", 0.4947, 0.9594, 0.6985], ["O", 0.9308, 0.663, 0.3814], ["Ta", 0.0842, 0.6225, 0.3597], ["O", 0.2968, 0.2813, 0.6246], ["O", 0.3435, 0.2949, 0.5233], ["Ta", 0.3164, 0.3896, 0.7649], ["O", 0.547, 0.7206, 0.3173], ["O", 0.303, 0.5317, 0.4339], ["Ta", 0.5048, 0.7512, 0.7882], ["O", 0.5534, 0.8558, 0.5107], ["O", 0.8002, 0.1615, 0.8632], ["Ti", 0.7081, 0.9796, 0.5528], ["O", 0.4201, 0.3081, 0.8018], ["O", 0.0569, 0.5064, 0.8496], ["Ti", 0.0298, 0.075, 0.7035], ["Ta", 0.931, 0.5822, 0.8374], ["Ti", 0.4199, 0.0498, 0.574], ["O", 0.4641, 0.5723, 0.8018], ["O", 0.2496, 0.6137, 0.3324], ["Ta", 0.7855, 0.3324, 0.5324], ["Ti", 0.1215, 0.459, 0.4736], ["O", 0.5666, 0.7695, 0.7167], ["O", 0.9149, 0.654, 0.6756], ["O", 0.7415, 0.1959, 0.4721], ["O", 0.743, 0.4724, 0.501], ["O", 0.0699, 0.6437, 0.7723], ["O", 0.8586, 0.8539, 0.3327], ["Ta", 0.9185, 0.7385, 0.2993], ["O", 0.1911, 0.2078, 0.7358], ["Ta", 0.7509, 0.3694, 0.3115], ["O", 0.7395, 0.1972, 0.3412], ["O", 0.6634, 0.6285, 0.3889], ["Ta", 0.062, 0.4275, 0.7798], ["O", 0.5386, 0.1851, 0.8789], ["O", 0.7877, 0.4416, 0.8821], ["O", 0.314, 0.1238, 0.3962], ["O", 0.2446, 0.9446, 0.5954], ["O", 0.4871, 0.0176, 0.4053], ["Ta", 0.9632, 0.889, 0.5119], ["Ta", 0.5298, 0.843, 0.6527], ["O", 0.7547, 0.4067, 0.3917], ["O", 0.2058, 0.8184, 0.6882], ["O", 0.8316, 0.9552, 0.5138], ["O", 0.0479, 0.4818, 0.412], ["Ta", 0.1795, 0.2567, 0.5631], ["O", 0.4291, 0.7405, 0.8712], ["O", 0.5365, 0.3924, 0.4403], ["O", 0.1041, 0.652, 0.6035], ["Ta", 0.4532, 0.673, 0.4851], ["O", 0.1119, 0.302, 0.4974], ["O", 0.8484, 0.3938, 0.7882], ["O", 0.9678, 0.1609, 0.6586], ["Ta", 0.0949, 0.936, 0.8518], ["O", 0.523, 0.97, 0.5947], ["O", 0.3644, 0.4124, 0.3496], ["O", 0.565, 0.2437, 0.5443], ["Ta", 0.4001, 0.137, 0.8238], ["Ta", 0.7194, 0.2666, 0.8449], ["O", 0.1258, 0.9506, 0.4695], ["O", 0.5165, 0.7396, 0.4138], ["O", 0.2139, 0.7845, 0.4095], ["O", 0.7377, 0.9749, 0.397], ["O", 0.0774, 0.8978, 0.7802], ["O", 0.18, 0.3685, 0.8194], ["O", 0.9461, 0.2254, 0.7741], ["O", 0.9523, 0.4742, 0.3131], ["Ta", 0.2229, 0.8392, 0.76], ["Ti", 0.8354, 0.5117, 0.722], ["Ti", 0.5549, 0.1433, 0.7079], ["O", 0.9454, 0.8143, 0.2304], ["Ta", 0.3899, 0.591, 0.3612], ["Ta", 0.8579, 0.052, 0.8128], ["O", 0.8185, 0.6015, 0.7838], ["O", 0.0993, 0.762, 0.3047], ["O", 0.9744, 0.448, 0.5134], ["Ti", 0.4373, 0.3051, 0.3792], ["O", 0.2736, 0.9224, 0.8402], ["O", 0.1075, 0.3814, 0.6012], ["O", 0.2431, 0.1202, 0.8671], ["O", 0.9562, 0.7844, 0.571], ["O", 0.376, 0.6775, 0.629], ["O", 0.9646, 0.426, 0.7005], ["O", 0.0512, 0.9494, 0.6656], ["O", 0.0733, 0.0702, 0.5593], ["O", 0.6677, 0.9077, 0.8162], ["O", 0.7717, 0.5572, 0.2907], ["O", 0.4665, 0.1708, 0.6479], ["O", 0.8298, 0.3921, 0.6044], ["O", 0.4454, 0.4553, 0.704], ["O", 0.7275, 0.1766, 0.6827], ["Ta", 0.2936, 0.9666, 0.4368], ["O", 0.8033, 0.171, 0.5713], ["O", 0.9589, 0.9997, 0.8585], ["H", 0.8921, 0.8277, 0.2029], ["H", 0.4353, 0.2103, 0.2706], ["H", 0.6048, 0.2371, 0.2291], ["H", 0.3361, 0.0755, 0.2392], ["H", 0.3974, 0.4673, 0.8958], ["H", 0.3674, 0.7785, 0.8759], ["H", 0.2528, 0.4352, 0.8749], ["H", 0.3812, 0.6401, 0.8862]]}, "structure_after_r2scan": {"lattice_angstrom": [[11.0, 0.0, 0.0], [-5.5, 9.526, 0.0], [0.0, 0.0, 25.076]], "sites_fractional": [["Mo", 0.1347, 0.6231, 0.0571], ["S", 0.8014, 0.2904, 0.9943], ["S", 0.8014, 0.2897, 0.1188], ["Mo", 0.3012, 0.9566, 0.0561], ["S", 0.968, 0.6217, 0.9949], ["S", 0.9679, 0.6238, 0.1191], ["Mo", 0.135, 0.1239, 0.056], ["S", 0.8007, 0.7892, 0.9942], ["S", 0.8025, 0.7917, 0.1181], ["Mo", 0.3015, 0.4571, 0.0573], ["S", 0.9683, 0.1246, 0.9938], ["S", 0.9686, 0.1236, 0.1185], ["Mo", 0.4691, 0.7911, 0.0571], ["S", 0.135, 0.4571, 0.995], ["S", 0.1342, 0.4564, 0.1195], ["Mo", 0.4679, 0.29, 0.0571], ["S", 0.1344, 0.9569, 0.9931], ["S", 0.1352, 0.9573, 0.1182], ["Mo", 0.6352, 0.623, 0.0575], ["S", 0.3026, 0.2917, 0.9947], ["S", 0.3006, 0.2892, 0.1192], ["Mo", 0.8018, 0.9578, 0.0561], ["S", 0.4703, 0.6247, 0.9962], ["S", 0.4685, 0.6241, 0.1197], ["Mo", 0.6348, 0.1234, 0.0564], ["S", 0.3015, 0.7891, 0.9944], ["S", 0.3017, 0.7911, 0.119], ["Mo", 0.8011, 0.4565, 0.0569], ["S", 0.4674, 0.1236, 0.9947], ["S", 0.468, 0.1223, 0.1185], ["Mo", 0.9686, 0.7901, 0.0561], ["S", 0.6342, 0.4567, 0.9947], ["S", 0.6348, 0.456, 0.1197], ["Mo", 0.9682, 0.2904, 0.0566], ["S", 0.6345, 0.9568, 0.9939], ["S", 0.636, 0.9581, 0.1189], ["O", 0.4132, 0.1421, 0.2394], ["O", 0.2746, 0.6095, 0.5244], ["O", 0.6581, 0.3892, 0.7006], ["Ta", 0.4919, 0.3679, 0.6521], ["O", 0.3217, 0.4925, 0.9023], ["Ta", 0.0738, 0.8095, 0.6331], ["Ta", 0.6845, 0.1128, 0.4064], ["O", 0.7019, 0.8943, 0.6147], ["O", 0.5763, 0.4737, 0.5935], ["Ta", 0.8975, 0.2909, 0.6464], ["O", 0.5479, 0.3042, 0.3295], ["O", 0.5455, 0.5889, 0.508], ["O", 0.8911, 0.9807, 0.7499], ["Ti", 0.6965, 0.8089, 0.3664], ["O", 0.2265, 0.4963, 0.7345], ["Ti", 0.2121, 0.5845, 0.596], ["O", 0.0102, 0.7566, 0.8812], ["O", 0.3621, 0.7894, 0.7758], ["O", 0.7017, 0.2968, 0.2447], ["O", 0.8523, 0.7435, 0.4696], ["Ta", 0.7658, 0.5656, 0.428], ["O", 0.3839, 0.0018, 0.5033], ["O", 0.6037, 0.1889, 0.7852], ["Ti", 0.537, 0.4016, 0.5198], ["O", 0.365, 0.0611, 0.7522], ["O", 0.499, 0.9669, 0.6981], ["O", 0.9368, 0.669, 0.3836], ["Ta", 0.0904, 0.6293, 0.3604], ["O", 0.302, 0.2875, 0.6251], ["O", 0.3475, 0.3007, 0.5244], ["Ta", 0.3221, 0.3953, 0.765], ["O", 0.5544, 0.7302, 0.3184], ["O", 0.3084, 0.5404, 0.4344], ["Ta", 0.5101, 0.758, 0.789], ["O", 0.5592, 0.864, 0.5107], ["O", 0.8103, 0.17, 0.8627], ["Ti", 0.7141, 0.9889, 0.5528], ["O", 0.4253, 0.3142, 0.8015], ["O", 0.065, 0.5131, 0.8491], ["Ti", 0.0349, 0.0832, 0.7027], ["Ta", 0.9409, 0.5913, 0.8381], ["Ti", 0.4257, 0.0586, 0.5744], ["O", 0.4678, 0.578, 0.8018], ["O", 0.2554, 0.6216, 0.3327], ["Ta", 0.7891, 0.3394, 0.5329], ["Ti", 0.1261, 0.4657, 0.4748], ["O", 0.5744, 0.7791, 0.7173], ["O", 0.9215, 0.661, 0.676], ["O", 0.7461, 0.2011, 0.4736], ["O", 0.7473, 0.479, 0.5009], ["O", 0.0773, 0.6528, 0.7728], ["O", 0.8644, 0.8587, 0.3346], ["Ta", 0.9218, 0.7437, 0.2993], ["O", 0.198, 0.2148, 0.7344], ["Ta", 0.7555, 0.375, 0.3132], ["O", 0.7467, 0.2034, 0.3417], ["O", 0.6643, 0.6309, 0.3893], ["Ta", 0.0666, 0.4319, 0.7799], ["O", 0.5483, 0.1964, 0.8797], ["O", 0.798, 0.4504, 0.8824], ["O", 0.3138, 0.1287, 0.3963], ["O", 0.25, 0.9519, 0.5962], ["O", 0.4925, 0.027, 0.4055], ["Ta", 0.9674, 0.8961, 0.5124], ["Ta", 0.5377, 0.8515, 0.6535], ["O", 0.7577, 0.4105, 0.393], ["O", 0.2101, 0.8263, 0.6889], ["O", 0.8386, 0.9665, 0.5138], ["O", 0.0541, 0.4891, 0.4128], ["Ta", 0.1829, 0.2626, 0.5644], ["O", 0.4351, 0.7443, 0.8716], ["O", 0.5383, 0.395, 0.4411], ["O", 0.1091, 0.6592, 0.6035], ["Ta", 0.458, 0.6807, 0.4857], ["O", 0.1171, 0.3081, 0.498], ["O", 0.8561, 0.401, 0.7886], ["O", 0.9755, 0.1688, 0.6563], ["Ta", 0.104, 0.9456, 0.8546], ["O", 0.5276, 0.978, 0.5947], ["O", 0.3704, 0.4205, 0.3495], ["O", 0.5711, 0.2527, 0.5451], ["Ta", 0.4088, 0.1449, 0.825], ["Ta", 0.7284, 0.275, 0.8459], ["O", 0.1282, 0.9541, 0.4696], ["O", 0.5228, 0.7459, 0.4145], ["O", 0.2201, 0.7917, 0.4103], ["O", 0.7419, 0.9821, 0.3985], ["O", 0.087, 0.9088, 0.7825], ["O", 0.1818, 0.3683, 0.8188], ["O", 0.9498, 0.23, 0.7718], ["O", 0.9575, 0.4819, 0.3142], ["Ta", 0.2291, 0.8482, 0.7607], ["Ti", 0.8408, 0.5187, 0.7226], ["Ti", 0.5576, 0.1501, 0.7089], ["O", 0.9393, 0.8144, 0.2303], ["Ta", 0.3957, 0.5985, 0.3617], ["Ta", 0.8649, 0.0582, 0.8126], ["O", 0.8264, 0.6079, 0.7843], ["O", 0.103, 0.7686, 0.3056], ["O", 0.9787, 0.4552, 0.5136], ["Ti", 0.4395, 0.3107, 0.3796], ["O", 0.2837, 0.9327, 0.8409], ["O", 0.115, 0.3912, 0.6014], ["O", 0.2535, 0.1296, 0.8689], ["O", 0.96, 0.7908, 0.5713], ["O", 0.3835, 0.6866, 0.6296], ["O", 0.969, 0.4331, 0.7006], ["O", 0.0566, 0.9562, 0.666], ["O", 0.0797, 0.076, 0.5597], ["O", 0.675, 0.9142, 0.8165], ["O", 0.774, 0.5628, 0.2931], ["O", 0.4714, 0.1782, 0.6484], ["O", 0.8352, 0.3997, 0.6049], ["O", 0.4511, 0.4633, 0.7041], ["O", 0.7322, 0.182, 0.6831], ["Ta", 0.2987, 0.9742, 0.4369], ["O", 0.8093, 0.1802, 0.572], ["O", 0.9669, 0.0074, 0.8583], ["H", 0.8797, 0.8093, 0.2011], ["H", 0.4333, 0.1838, 0.2748], ["H", 0.6076, 0.2294, 0.232], ["H", 0.3523, 0.0428, 0.2447], ["H", 0.3931, 0.4668, 0.8979], ["H", 0.38, 0.7881, 0.88], ["H", 0.2509, 0.4366, 0.8747], ["H", 0.3848, 0.643, 0.8862]]}, "definitions": "The barrier for holes is the channel's valence edge less the insulator's, and that for electrons is the insulator's conduction edge less the channel's. By our own rule, the glass's valence edge passes over one filled level for every 20 anions, which in oxides usually puts it 0.2 to 0.7 eV under the highest, and with nitrogen can put it further. Its conduction edge passes over up to as many empty levels that are spread over fewer than ten atoms.", "run_times": ["r²SCAN and HSE06 on the channel in our DFT code, 2 runs (3 to 12 atoms): 8 to 30 s each on 16 vCPUs (AMD EPYC, Intel Xeon).", "melt, quench and vibrations of the glass with PET-MAD, 6 runs (97 atoms): 1,392 to 2,177 s each on 4 vCPUs (AMD EPYC).", "r²SCAN relaxation of the glass in our DFT code, 6 runs (97 atoms): 193 to 1,051 s each on 16 vCPUs (AMD EPYC, Intel Xeon).", "levels of the glass in our DFT code, once with HSE06 and twice with dielectric-dependent PBE0, 6 runs (97 atoms): 262 to 552 s each on 16 vCPUs (AMD EPYC, Intel Xeon).", "melt and quench of the film with PET-MAD, 16 runs (126 atoms): 960 to 2,723 s each on 4 vCPUs (AMD EPYC, Intel Xeon).", "relaxation of the sheet on the film with PET-MAD and D3, 16 runs (162 atoms): 347 to 624 s each on 4 vCPUs (AMD EPYC).", "r²SCAN+rVV10 relaxation of the stack in our DFT code, 16 runs (162 atoms): 69 to 230 s each on 16 vCPUs (AMD EPYC, Intel Xeon)."]}